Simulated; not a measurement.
{"formula": "Ba2SrWO6", "space_group": "C2/m", "property": "point defect", "of": {"defect": "La on Sr's site"}, "method": {"name": "r²SCAN supercell at one k-point, searched from several starting structures in PBEsol, corrected for its size, and set against HSE06's band edges", "program": "VASP 6.6.1, with our DFT code for the band edges and the permittivity, and pydefect 0.10.1 for the correction"}, "notes": ["Charges from +1 to −1 were calculated, in a supercell of 60 atoms whose images lie 10.4 Å apart. There, at one mean-value k-point, away from Γ, VASP relaxed ten defect structures with PBEsol, and then, with r²SCAN, the best at each charge that the defect held. A relaxation stops, often at its first step in the second functional, once it is predicted to gain under 4 meV more in the first or 8 meV in the second, and that gain is counted. One that runs out of steps may have up to 50 meV left. The size correction (after Kumagai and Oba) uses a static permittivity of 19 to 31 by axis.", "Only the nearest neighbours are listed, so longer bonds may be left out. In such a compound of W, HSE06's gap may be too wide as well as too narrow, and the levels' depths err with it. The edges' error also passes into the formation energies of charged states, and of those with a shallow or localised carrier.", "The remaining notes are on the crystal's structure and ground state.", "In a wide-gap oxide of Ti, V, Nb, Ta, Mo or W, the gap in r²SCAN is typically 0 to 15% below the measured edge of absorption, by our tests."], "caution": "Some of these results are doubtful; see the notes after them.", "values": {"host_band_gap_eV": 4.3, "stable_charges": [1, 0], "further_charges_may_be_stable": true, "transition_levels": [{"charges": "+1/0", "above_valence_band_eV": 3.93, "below_conduction_band_eV": 0.37, "kind": "electron localised at the defect"}], "formation_energy_with_fermi_level_at_valence_band_top_eV": {"+1": -3.7, "0": 0.22}, "formation_energy_with_fermi_level_in_mid_gap_eV": -1.55, "growth_for_these_energies": {"favours_the_defect": "most", "chemical_potentials_from_elements_at_0_K_eV": {"La": -3.2, "Sr": -2.34}, "in_equilibrium_with": ["elemental W", "solid Ba₃WO₆ (structure by analogy)", "solid La₂O₃ from the Materials Project", "solid Ba₂WO₅ from the Materials Project"]}, "unpaired_electrons": {"+1": 0, "0": 1}, "capture_of_a_carrier": {"charge_before": 0, "captures": "hole", "zero_phonon_line_eV": 3.93, "relaxation_energy_eV": 0.85, "mean_phonon_energy_meV": 79, "huang_rhys_factor": 10.8, "classical_barrier_to_nonradiative_capture_eV": 2.78, "emission_peak_if_radiative_eV": 3.08, "emission_width_at_300_K_eV": 0.64}}, "structure": {"cell": {"a": 10.444, "b": 6.036, "c": 6.138, "beta": 125.03}, "sites": [["Ba", "4i", 0.2477, 0, 0.7409], ["Sr", "2a", 0, 0, 0], ["W", "2d", 0, 0.5, 0.5], ["O", "4i", 0.2815, 0, 0.2089], ["O", "8j", 0.0404, 0.2749, 0.3233]], "relaxed_in": "r²SCAN", "starting_structure": "a calculated one from the Materials Project"}, "ground_state": {"method": "r²SCAN", "program": "our DFT code", "energy_above_hull_meV_per_atom": 0, "magnetic_order": "none"}, "notes_on_the_results": {"notes": ["Aligned by the mean electrostatic potential, HSE06's valence-band top lies 0.72 eV below r²SCAN's, and its conduction-band bottom 0.35 eV above r²SCAN's, whose gap is 3.23 eV with the supercell's settings. These values leave out spin–orbit coupling, which narrows the ground state's gap by 0.02 eV. Unless it is said below, a deep level stays put while those edges move, so its depth changes by that edge's shift.", "At the level (+1/0) the electron is localised on a single W (one with 6 O neighbours). Its energy is taken from the orbital that it fills, in the distorted cell with that orbital empty, since r²SCAN would spread it out, and moves with the conduction-band bottom from r²SCAN to HSE06. It isn't known whether the defect can turn negative, since no starting structure put a second electron into the first one's distortion.", "At a charge of +1, it has 6 O at 2.37 Å, where Sr had 6 O at 2.43 Å. At a charge of 0 the defect has the localised electron. 72% of its orbital is on one W. The W's 6 bonds to O, of 1.91 to 1.98 Å, lengthen by between 0.00 and 0.08 Å.", "At a charge of 0 the defect can capture a hole from the valence-band top, which frees 3.93 eV. The atoms then move, by 2.8 amu^½ Å in mass-weighted distance, and give 0.85 eV to phonons, so the emission peaks at 3.08 eV. Of that relaxation, 0.35 eV is the correction for the cell's size, mostly for the ions' polarisation beyond it. The motion and its forces are only those within the cell. By the forces that set off that motion, the phonons' mean energy is 79 meV, and so the Huang–Rhys factor is 11. That makes the band 0.61 eV wide at half its height in the cold, and 0.64 eV at 300 K. The two states' parabolas cross 2.8 eV up, which is the classical barrier to capture without light. Any error in HSE06's gap passes into these energies. Stiff modes rule the phonons' mean energy, so the Huang–Rhys factor is a lower bound. The hole is taken from its band's edge, though by this method it first traps itself in this crystal, by 0.81 eV, which would lower the zero-phonon line by as much. In our tests in GaN, this method's emission peaks were 0.15 to 0.9 eV too low.", "Where La has a partly filled d or f shell, its levels are less sure, since r²SCAN misplaces such a shell. At a charge of −1 the extra electrons spread widely from each of the search's usual starting structures that settled in PBEsol, whose conduction band lies too low. So four distorted starting structures were relaxed again at a k-point where that band lies 0.05 eV higher. None gave a settled structure with those electrons localised in the gap. A DX centre isn't ruled out.", "By this method an electron also traps itself in the perfect crystal, by 0.21 eV, so no more than the rest of its depth binds it to the defect.", "O₂ is taken as no richer than at 1000 K and 1 bar, and all else is at 0 K. With the Fermi level less than 3.70 eV above the valence-band top its energy is below zero, so it would form until it had pushed the Fermi level back."], "on_the_method": {"known_error": "Twenty donors' levels were 0.15 eV from measured ones on average, but the seven deeper than 0.1 eV were 0.4 off and the worst 1.4; formation energies were 0.5 eV off for Schottky and Frenkel pairs, nearly all in halides, and a like calculation of neutral oxygen vacancies was 0.8 eV off."}}, "run_times": {"this_property": ["Our DFT code, r²SCAN single point (10 atoms, 4×4×4 k-mesh): 9 s on 4 vCPUs (AMD EPYC).", "Our DFT code, HSE06 single point with band energies (10 atoms, 3×3×3 k-mesh, bands at 5 k-points): 32 s on 16 vCPUs (AMD EPYC).", "Our DFT code, r²SCAN single point with band energies (10 atoms, 5×5×5 k-mesh, bands at 4 k-points): 13 s on 4 vCPUs (AMD EPYC).", "Our DFT code, r²SCAN DFPT Γ-point phonons, permittivity and Born charges with their ground state (10 atoms, 4×4×4 k-mesh, further k-points of its own for the field's response): 24 s on 16 vCPUs (AMD EPYC).", "pydefect, finite-size charge corrections, 16 runs: 2 to 3 s each on 4 vCPUs (Intel Xeon), summing to 33 s.", "Its runs, timed or not, include those on the perfect crystal, and any on an element, but not those behind its hull of competing phases."]}}